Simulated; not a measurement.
{"formula": "Y5Mg13Cu5", "space_group": "Cmcm", "property": "surface energy and work function", "of": {"face": "(0 0 1)", "termination": "half a plane of Mg, with Mg at 0.44 Å and Mg at 1.17 Å beneath it as cut"}, "method": {"name": "r²SCAN on a slab", "program": "dft", "known_error": "In our r²SCAN tests, work functions were 0.2 eV too low on average and up to 0.7 (37 faces of 16 crystals), and five elements' mean surface energies within 21% of measurement; compounds' are untested."}, "notes": ["The surface stress is rough: in our test on one face of a metal, it went from 0.8 to 1.9 N/m with the mesh and the thickness.", "The cut leaves half of one plane on each side, and a face that ends in a whole plane can have very different values.", "The cut breaks 33.3 Mg–Mg (3.06 to 3.40 Å), 10.3 Y–Mg (3.42 to 3.73 Å) and 2.6 Mg–Cu (2.87 Å) bonds per nm², for the two new faces together.", "The slab is bare and stoichiometric. A learned potential (PET-OMat) chose its cut and starting positions, from which r²SCAN relaxed it. A reconstruction may have been missed, and no other thickness was tried."], "structure": {"cell": {"a": 4.07, "b": 19.167, "c": 25.705}, "sites": [["Y", "4c", 0, 0.445, 0.25], ["Y", "8f", 0, 0.3252, 0.6436], ["Y", "8f", 0, 0.485, 0.1064], ["Mg", "4a", 0, 0, 0], ["Mg", "4c", 0, 0.1931, 0.25], ["Mg", "4c", 0, 0.8064, 0.25], ["Mg", "8f", 0, 0.0542, 0.1893], ["Mg", "8f", 0, 0.1497, 0.5712], ["Mg", "8f", 0, 0.2326, 0.0456], ["Mg", "8f", 0, 0.3154, 0.1576], ["Mg", "8f", 0, 0.3832, 0.5171], ["Cu", "4c", 0, 0.6005, 0.25], ["Cu", "8f", 0, 0.0927, 0.6706], ["Cu", "8f", 0, 0.0958, 0.0856]], "relaxed_in": "r²SCAN", "starting_structure": "a calculated one from the Materials Project", "slab": {"atoms": 92, "thickness_A": 25.7, "surface_cell": {"a": 4.07, "b": 19.17, "gamma": 90.0}}}, "values": {"surface_energy_J_per_m2": 0.94, "work_function_eV": 3.35, "tensile_surface_stress_averaged_over_directions_N_per_m": 0.2, "outer_atoms_move_out_from_slab_middle_A": {"Mg": -0.23}}, "ground_state": {"method": "r²SCAN", "program": "dft", "energy_above_hull_meV_per_atom": 0, "magnetic_order": "none"}, "notes_on_the_results": {"notes": ["Another cut of this face gives 0.95 J/m², as the mean of its two sides."]}, "run_times": {"this_property": ["The learned potential PET-OMat, first guess at the structure, which DFT may not use (46 atoms): 8 s on 4 vCPUs (Intel Xeon).", "The learned potential PET-OMat, screening and relaxations of candidate slabs, 4 runs: from 39 s (at most 112 atoms, 1 face) to 3.0 min (at most 164 atoms, 7 faces) on 16 vCPUs, summing to 7.9 min.", "r²SCAN relaxation in a fixed cell, 5 runs (cell with vacuum): from 1.7 min (46 atoms, 36 k-points, 4 steps) to 7.1 min (92 atoms, 18 k-points, 5 steps) on 16 vCPUs (AMD EPYC), summing to 18 min.", "r²SCAN single point, 9 runs: from 86 s (46 atoms, 252 k-points) to 4.5 min (92 atoms, 28 k-points, cell with vacuum) on 16 vCPUs, summing to 24 min.", "Together these used 13 vCPU-hours.", "These runs were for 5 cuts of its faces together."]}}